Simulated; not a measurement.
{"formula": "LaF3", "space_group": "P6_3/mmc", "property": "quasiparticle band gap", "method": {"name": "G₀W₀ from r²SCAN, without phonons or spin–orbit coupling, but for the values that name the coupling", "program": "dft", "known_error": "In our tests on 11 crystals to which it gave over 7 eV, G₀W₀ from r²SCAN missed the measured band gap by 0.45 eV on average and by up to 0.9, and was too wide in all five oxides and too narrow in three of four fluorides."}, "notes": ["r²SCAN puts the empty f levels of La among the d levels and mixes the two, which GW on fixed orbitals can't undo. Where those states form the conduction bottom, the gap can come out too wide. In our tests on eleven such crystals, a start from HSE06 gave from 0.7 eV less to 0.5 more than one from r²SCAN, and 0.2 less in the median, where in other wide gaps it gives 0.2 to 0.5 more.", "The quasiparticles' weights and the gaps between the same states are interpolated between the mesh's points, where other states can leak into them, and so are only rough.", "For the gap with spin–orbit coupling, each band edge is moved as the coupling moves it in r²SCAN.", "G₀W₀'s conduction bottom may be another state than r²SCAN's. So any part of the coupling's effect that comes from lowering that bottom, and not from raising the valence top, may not apply.", "Excitons absorb light below this gap: in our calculations on halides by 0.1 eV in a network with a narrow gap, as in PbI₂, and by 0.5 to 2.3 eV where the gap is wide or the complexes are separate, as in NaCl, LiF and Cs₂TiBr₆.", "The DFT code gives the quasiparticle levels, and our own scripts extrapolate them in plane waves and k-points and interpolate them onto a denser mesh of k-points.", "The remaining notes are on the crystal's structure and ground state.", "A real form can lie above another if it is made at high pressure or temperature. DFT can also misrank two forms, as r²SCAN puts rutile above anatase, and hcp Co above bcc."], "caution": "Some of these results are doubtful; see the notes after them.", "structure": {"cell": {"a": 4.159, "c": 7.341}, "sites": [["La", "2c", "1/3", "2/3", 0.25], ["F", "2b", 0, 0, 0.25], ["F", "4f", "1/3", "2/3", 0.58]], "relaxed_in": "r²SCAN", "starting_structure": "a calculated one from the Materials Project"}, "values": {"band_gap_eV": 11.31, "gap_type": "indirect, but nearly direct", "valence_top_at": "Γ", "conduction_bottom_at": "H", "least_direct_gap_eV": 11.61, "least_direct_gap_at": "Γ", "numerical_error_eV": 0.54, "quasiparticle_weight_at_valence_top": 0.79, "quasiparticle_weight_at_conduction_bottom": 0.85, "gap_between_the_same_states_in_r²SCAN_eV": 8.4, "gap_between_the_same_states_with_bare_exchange_eV": 20.6, "band_gap_with_spin_orbit_eV": 11.22, "least_direct_gap_with_spin_orbit_eV": 11.5}, "measured": ["Measured on LaF3 (P-3c1): band gap 10.0 eV (approximate value).", "Measured on LaF3 (P-3c1): band gap 9.7 eV.", "Measured on LaF3 (P-3c1): optical gap 10.1 eV (295 K, synchrotron VUV absorption edge)."], "ground_state": {"method": "r²SCAN", "program": "dft", "energy_above_hull_meV_per_atom": 19, "band_gap_eV": 6.76, "magnetic_order": "none"}, "notes_on_the_results": {"notes": ["In r²SCAN the conduction-band bottom is at K, where G₀W₀'s band is too near its own bottom to tell which is lower.", "In r²SCAN, G₀W₀'s two edge states come out about 1.6 eV farther apart than r²SCAN's own band edges, either because they are other states or because their levels are interpolated.", "On 75 k-points, with the screening and the empty bands cut off at 100 eV, G₀W₀'s gap is an unconverged 10.95 eV. Extrapolating the mesh, from 24 and 75 points, changes that by −0.01 eV. Extrapolating the basis, by runs with harder PAW files and cutoffs of up to 260 eV on a coarser mesh, and by a remainder that is fitted to higher cutoffs in small cells, changes it by +0.37 eV. An edge lies between the mesh's points, where the correction is interpolated. The numerical error is about ±0.54 eV, mostly from carrying the basis's effect from the coarser mesh to the edge states.", "Leaving out phonons usually makes so wide a gap wider than the real one, but G₀W₀ itself can fall short here, and the two errors then partly cancel: against measured gaps with the phonons' narrowing removed, G₀W₀ from r²SCAN was 0.3 eV too narrow in MgO and 0.9 in LiF.", "The remaining notes are on the crystal's structure and ground state.", "The crystal lies 19 meV per atom above another structure of this formula, a measured one (COD 9017319) in space group P-3c1."]}, "run_times": {"this_property": ["G₀W₀@r²SCAN quasiparticle energies with their ground state, 6 runs (8 atoms): from 13 s (2×2×2 k-mesh, 282 bands, 100 eV screening cutoff) to 1.7 min (2×2×2 k-mesh, 1,079 bands, 260 eV screening cutoff) on 4 vCPUs (Intel Xeon), summing to 4.6 min.", "r²SCAN single point with band energies (8 atoms, 108 k-points, bands at 8 k-points): 6 s on 4 vCPUs (Intel Xeon).", "r²SCAN+SOC single point with band energies (8 atoms, 108 k-points, with a search for the band edges over many further k-points): 11 s on 16 vCPUs (Intel Xeon).", "Together these used 22 vCPU-minutes."]}}